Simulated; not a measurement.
{"material": "amorphous Hf₀.₇La₀.₃O₁.₃₅N₀.₃₄ on GaN", "family": "amorphous insulators on GaN and silicon carbide", "design": {"channel": "GaN", "host": "Hf", "guest": "La", "share": 0.3, "nitrogen": 0.2}, "what": "one cell of amorphous Hf₀.₇La₀.₃O₁.₃₅N₀.₃₄", "formula": "Hf26La11N13O49", "method": "Quenched from the melt with the learned potential PET-MAD, which also gave the vibrations, and relaxed with its cell in r²SCAN (our DFT code). The gap with vibrations is from one snapshot, so its difference from the gap at rest is noisy. A gap is at Γ. It passes over one filled level for every 20 anions, and up to as many empty ones that are spread over fewer than ten atoms. The optical permittivity is from r²SCAN in VASP.", "check_against_measurements": {"summary": "Barriers for holes were compared with 18 photoemission values from three groups, mostly of simple oxides on GaN. A change of insulator within one group's values was 0.63 eV off, against 1.03 eV for predicting no change, but among the metal oxides alone it was hardly better than predicting no change. Barriers for electrons failed the same check (1.6 eV off, no better than no change), and oxynitrides, the interface's own dipole and the other properties are unchecked.", "properties": {"barrier for holes": {"bar": "missed, with an error in a change of 0.63 eV, where 0.5 was allowed and predicting no change gives 1.03", "least_change_taken_as_resolved": "0.65 eV"}}, "failed": {"barrier for electrons": "an error in a change of 1.63 eV, against a bar of 0.50 and 1.60 for predicting no change"}}, "known_limit": "Against 12 measured cases on GaN and SiC, ten of this method's conduction edges were within about 0.8 eV, as often high as low. MgO's was about 3 eV too low, and that of an oxide of Al and Ti 1.5 eV too high. So a change in the barrier for electrons between insulators was no better than predicting none.", "caveats": ["By our own rule, a cell is partly crystallised if its cations' strongest Bragg peak is over half a perfect crystal's. Glassy ones have 0.15 to 0.4 of it, and some lie between.", "The hybrid's gaps of these glasses can miss those of real films by about 2 eV either way. Silica's is 9.9 eV against a measured 8.9 (Afanas'ev and Stesmans, 2000), and MgO's barriers on GaN are 2.3 eV for holes and 0.1 for electrons, against a measured 1.2 and 2.8 (Supardan and colleagues, 2019)."], "quench_ps": 14.1, "partly_crystallised": false, "density_g_cm3": 8.16, "optical_permittivity_zz": 4.75, "gap_ev": {"r2scan": 3.411, "hse06": 4.246, "dielectric_dependent_pbe0": 4.673, "dielectric_dependent_pbe0_with_vibrations": 4.55}, "cations": {"Hf": {"anions_around": 5.846, "median_bond_angstrom": 2.107}, "La": {"anions_around": 6.727, "median_bond_angstrom": 2.52}}, "largest_force_left_ev_angstrom": 0.043, "structure_from_learned_potential": {"lattice_angstrom": [[11.329, 0.0, 0.0], [0.0, 11.329, 0.0], [0.0, 0.0, 11.329]], "sites_fractional": [["Hf", 0.055, 0.6231, 0.7495], ["Hf", 0.9914, 0.7606, 0.4819], ["Hf", 0.8477, 0.1194, 0.8671], ["La", 0.3687, 0.6985, 0.608], ["La", 0.117, 0.4015, 0.0017], ["O", 0.5171, 0.4646, 0.8582], ["O", 0.6308, 0.8442, 0.2982], ["Hf", 0.9211, 0.0074, 0.3365], ["O", 0.8659, 0.0379, 0.7116], ["O", 0.5074, 0.1227, 0.2531], ["O", 0.2949, 0.504, 0.9322], ["N", 0.0235, 0.559, 0.1336], ["O", 0.7578, 0.2616, 0.9699], ["Hf", 0.583, 0.2352, 0.8727], ["O", 0.2948, 0.9487, 0.6897], ["O", 0.4569, 0.3004, 0.4403], ["O", 0.984, 0.1617, 0.4097], ["O", 0.1406, 0.7318, 0.8546], ["La", 0.2716, 0.7251, 0.0062], ["N", 0.6469, 0.0835, 0.8141], ["La", 0.082, 0.9172, 0.7925], ["O", 0.84, 0.5801, 0.2896], ["Hf", 0.7415, 0.7234, 0.7011], ["O", 0.7647, 0.3194, 0.234], ["Hf", 0.6075, 0.4654, 0.6808], ["N", 0.2467, 0.3174, 0.6238], ["Hf", 0.1092, 0.245, 0.7254], ["Hf", 0.8407, 0.1872, 0.1327], ["O", 0.0639, 0.4235, 0.3797], ["O", 0.8058, 0.0462, 0.023], ["O", 0.0899, 0.0874, 0.6453], ["O", 0.7869, 0.505, 0.0098], ["O", 0.4988, 0.4978, 0.2663], ["O", 0.2138, 0.5437, 0.6977], ["N", 0.2384, 0.1212, 0.1389], ["La", 0.4236, 0.4151, 0.0952], ["Hf", 0.733, 0.843, 0.4426], ["O", 0.4754, 0.6378, 0.0562], ["O", 0.6926, 0.3346, 0.7647], ["N", 0.0861, 0.6926, 0.3483], ["Hf", 0.4592, 0.4818, 0.4359], ["O", 0.4337, 0.4828, 0.6316], ["O", 0.453, 0.2619, 0.7432], ["O", 0.5336, 0.0973, 0.5607], ["Hf", 0.9631, 0.7128, 0.2137], ["Hf", 0.8359, 0.4, 0.8529], ["Hf", 0.6845, 0.0484, 0.6387], ["O", 0.0162, 0.0566, 0.9272], ["Hf", 0.1528, 0.451, 0.5388], ["O", 0.2203, 0.2925, 0.8539], ["N", 0.9767, 0.5218, 0.8661], ["Hf", 0.2114, 0.8246, 0.2969], ["O", 0.242, 0.9385, 0.9496], ["O", 0.9117, 0.7439, 0.7818], ["O", 0.4716, 0.1983, 0.0062], ["O", 0.8735, 0.7789, 0.0699], ["O", 0.2782, 0.1143, 0.4683], ["Hf", 0.3903, 0.2104, 0.568], ["Hf", 0.1732, 0.5327, 0.2786], ["La", 0.434, 0.9656, 0.8417], ["N", 0.8804, 0.8304, 0.3329], ["N", 0.6984, 0.7275, 0.8951], ["O", 0.7552, 0.2142, 0.5677], ["O", 0.4945, 0.6596, 0.4581], ["O", 0.5778, 0.6445, 0.7036], ["Hf", 0.209, 0.9698, 0.5374], ["La", 0.6991, 0.9026, 0.1049], ["Hf", 0.8583, 0.663, 0.9428], ["La", 0.6399, 0.2001, 0.3751], ["O", 0.0969, 0.8239, 0.6095], ["N", 0.2802, 0.5223, 0.4361], ["O", 0.1001, 0.8494, 0.1509], ["O", 0.2777, 0.6728, 0.2145], ["N", 0.239, 0.3978, 0.1774], ["N", 0.8086, 0.0045, 0.4849], ["O", 0.77, 0.0725, 0.2497], ["O", 0.0053, 0.3235, 0.5952], ["O", 0.9687, 0.3141, 0.1241], ["Hf", 0.8668, 0.4606, 0.1639], ["Hf", 0.1212, 0.0128, 0.0685], ["Hf", 0.3344, 0.4135, 0.7755], ["La", 0.1517, 0.2284, 0.2909], ["N", 0.8173, 0.7071, 0.5328], ["O", 0.6414, 0.4478, 0.5085], ["O", 0.4146, 0.7579, 0.8394], ["O", 0.0899, 0.9361, 0.3964], ["N", 0.9486, 0.2657, 0.8198], ["O", 0.5093, 0.9439, 0.0295], ["Hf", 0.5398, 0.6457, 0.8932], ["Hf", 0.9172, 0.156, 0.5695], ["O", 0.3003, 0.8381, 0.4561], ["Hf", 0.409, 0.0569, 0.134], ["O", 0.7796, 0.5332, 0.7148], ["La", 0.4839, 0.7129, 0.2582], ["La", 0.847, 0.4933, 0.4858], ["O", 0.6576, 0.8691, 0.6267], ["O", 0.0215, 0.5873, 0.5706], ["O", 0.3503, 0.8954, 0.207], ["O", 0.9928, 0.0872, 0.1836]]}, "structure_after_r2scan": {"lattice_angstrom": [[11.142, 0.079, -0.092], [0.079, 11.286, 0.223], [-0.092, 0.223, 11.551]], "sites_fractional": [["Hf", 0.0575, 0.6235, 0.7463], ["Hf", 0.9918, 0.7614, 0.4806], ["Hf", 0.8454, 0.1214, 0.8682], ["La", 0.3789, 0.6982, 0.6069], ["La", 0.1228, 0.3919, 0.0007], ["O", 0.5243, 0.4502, 0.8548], ["O", 0.6238, 0.8526, 0.3003], ["Hf", 0.9192, 0.0093, 0.3335], ["O", 0.8643, 0.0498, 0.7128], ["O", 0.4848, 0.1792, 0.2327], ["O", 0.2987, 0.4969, 0.9292], ["N", 0.0285, 0.5669, 0.1329], ["O", 0.749, 0.2653, 0.9698], ["Hf", 0.5808, 0.2339, 0.8687], ["O", 0.2963, 0.96, 0.6906], ["O", 0.4552, 0.3012, 0.4489], ["O", 0.9778, 0.1672, 0.401], ["O", 0.1435, 0.7274, 0.8514], ["La", 0.2714, 0.7072, 0.0041], ["N", 0.6422, 0.0791, 0.8121], ["La", 0.0848, 0.9172, 0.79], ["O", 0.841, 0.5816, 0.2873], ["Hf", 0.7435, 0.7187, 0.7011], ["O", 0.7597, 0.3245, 0.2285], ["Hf", 0.6117, 0.4598, 0.6788], ["N", 0.2405, 0.3171, 0.6252], ["Hf", 0.0994, 0.2464, 0.724], ["Hf", 0.8355, 0.1929, 0.1309], ["O", 0.0678, 0.424, 0.38], ["O", 0.8021, 0.0531, 0.0253], ["O", 0.0857, 0.091, 0.6426], ["O", 0.7984, 0.5024, 0.0124], ["O", 0.5075, 0.4905, 0.2731], ["O", 0.218, 0.5445, 0.6956], ["N", 0.2315, 0.1282, 0.1242], ["La", 0.4349, 0.3924, 0.1141], ["Hf", 0.7271, 0.8463, 0.4444], ["O", 0.482, 0.626, 0.0555], ["O", 0.7024, 0.3246, 0.7601], ["N", 0.0869, 0.6936, 0.3509], ["Hf", 0.4618, 0.4829, 0.4381], ["O", 0.4353, 0.4816, 0.6294], ["O", 0.4521, 0.259, 0.7376], ["O", 0.5288, 0.0918, 0.5568], ["Hf", 0.9623, 0.7173, 0.2165], ["Hf", 0.8369, 0.4025, 0.8562], ["Hf", 0.6816, 0.0483, 0.6401], ["O", 0.0096, 0.0425, 0.9248], ["Hf", 0.1565, 0.4565, 0.536], ["O", 0.217, 0.2908, 0.8496], ["N", 0.9832, 0.5211, 0.8661], ["Hf", 0.2156, 0.8276, 0.3021], ["O", 0.2383, 0.9299, 0.9548], ["O", 0.9136, 0.7458, 0.7815], ["O", 0.4649, 0.1858, 0.9919], ["O", 0.8729, 0.7818, 0.0674], ["O", 0.2704, 0.1195, 0.4652], ["Hf", 0.385, 0.2062, 0.5706], ["Hf", 0.1765, 0.5345, 0.2777], ["La", 0.4354, 0.9614, 0.8533], ["N", 0.8738, 0.8333, 0.3303], ["N", 0.7033, 0.711, 0.8901], ["O", 0.7467, 0.2119, 0.5573], ["O", 0.4992, 0.6605, 0.4521], ["O", 0.5768, 0.6401, 0.7042], ["Hf", 0.2082, 0.971, 0.5382], ["La", 0.7048, 0.907, 0.1142], ["Hf", 0.8698, 0.6633, 0.9456], ["La", 0.634, 0.208, 0.3713], ["O", 0.094, 0.8256, 0.6091], ["N", 0.2818, 0.5275, 0.4355], ["O", 0.0993, 0.8518, 0.1591], ["O", 0.284, 0.6803, 0.219], ["N", 0.2451, 0.3998, 0.1832], ["N", 0.8119, 0.0025, 0.4848], ["O", 0.7608, 0.0795, 0.2479], ["O", 0.9878, 0.3237, 0.5987], ["O", 0.9734, 0.3135, 0.1338], ["Hf", 0.8744, 0.4624, 0.1686], ["Hf", 0.1173, 0.0088, 0.0662], ["Hf", 0.3337, 0.4095, 0.775], ["La", 0.1525, 0.2263, 0.2874], ["N", 0.8167, 0.7074, 0.5323], ["O", 0.6441, 0.4473, 0.5102], ["O", 0.4176, 0.752, 0.8444], ["O", 0.0892, 0.939, 0.3957], ["N", 0.9541, 0.2676, 0.8416], ["O", 0.5078, 0.9409, 0.0443], ["Hf", 0.5428, 0.6314, 0.8937], ["Hf", 0.9133, 0.1515, 0.5582], ["O", 0.3, 0.8403, 0.464], ["Hf", 0.4048, 0.0669, 0.1341], ["O", 0.7834, 0.5289, 0.7095], ["La", 0.4926, 0.7087, 0.2504], ["La", 0.8479, 0.4935, 0.4871], ["O", 0.6592, 0.8681, 0.6261], ["O", 0.0234, 0.5884, 0.5702], ["O", 0.3526, 0.9131, 0.2263], ["O", 0.988, 0.0827, 0.1797]]}, "run_times": ["r²SCAN and HSE06 on the channel's crystal in our DFT code (4 atoms): 11 s on 16 vCPUs (Intel Xeon).", "melt, quench and vibrations of the glass with PET-MAD, 6 runs (99 atoms): 1,258 to 2,766 s each on 4 vCPUs (AMD EPYC, Intel Xeon).", "r²SCAN relaxation of the glass in our DFT code, 6 runs (99 atoms): 297 to 1,242 s each on 16 vCPUs (Intel Xeon).", "levels of the glass in our DFT code, once with HSE06 and twice with dielectric-dependent PBE0, 6 runs (99 atoms): 712 to 1,100 s each on 16 vCPUs (Intel Xeon).", "melt and quench of the insulator on the channel with PET-MAD, 10 runs (283 atoms): 1,078 to 2,027 s each on 16 vCPUs (AMD EPYC, Intel Xeon).", "r²SCAN relaxation of the stack in our DFT code, 10 runs (373 atoms): 507 to 1,505 s each on 16 vCPUs (Intel Xeon)."]}